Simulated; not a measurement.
{"formula": "KH", "space_group": "Fm-3m", "property": "point defect", "of": {"defect": "Sr on K's site"}, "method": {"name": "HSE06 supercell at one k-point, with the atoms held where r²SCAN left them after a search in PBEsol, and corrected for its size", "program": "VASP 6.6.1, with our DFT code for the band gap and the permittivities, and pydefect 0.10.1 for the correction", "known_error": "Twenty donors' levels were 0.13 eV from measured ones on average, but the eight deeper than 0.1 eV were 0.3 off and the worst 1.2."}, "notes": ["Charges from +1 to −1 were calculated, in a supercell of 54 atoms whose images lie 12.0 Å apart. There, at one mean-value k-point, away from Γ, VASP relaxed nine defect structures with PBEsol, and then, with r²SCAN, the best at each charge that the defect held. A relaxation stops, often at its first step in the second functional, once it is predicted to gain under 4 meV more in the first or 8 meV in the second, and that gain is counted. One that runs out of steps may have up to 50 meV left. The size correction (after Kumagai and Oba) uses a static permittivity of 7.1.", "Only the nearest neighbours are listed, so longer bonds may be left out.", "The remaining notes are on the crystal's structure and ground state.", "The gap in r²SCAN is typically 20 to 30% too narrow, by our tests."], "caution": "Some of these results are doubtful; see the notes after them.", "structure": {"cell": {"a": 5.658}, "sites": [["K", "4a", 0, 0, 0], ["H", "4b", 0.5, 0.5, 0.5]], "relaxed_in": "r²SCAN", "starting_structure": "a measured one from the Crystallography Open Database"}, "values": {"host_band_gap_eV": 4.5, "stable_charges": [1, 0], "transition_levels": [{"charges": "+1/0", "above_valence_band_eV": null, "below_conduction_band_eV": null}]}, "ground_state": {"method": "r²SCAN", "program": "our DFT code", "energy_above_hull_meV_per_atom": 0, "magnetic_order": "none"}, "repeats": [{"of": "the study of a defect in HSE06", "report": ["Where the record gives no value, any figure that this repeat has for it isn't a value either.", "Our DFT code repeated one HSE06 run for each charge that counts, on the structure that was picked from VASP's runs, with its own PAW files. Counting from the valence-band top, it has (+1/0) at 4.19 eV (4.17 eV). VASP's values are in brackets. The gap, the step from the supercell's k-point to the true valence-band top and the permittivity weren't repeated. Our DFT code's orbitals weren't examined, so VASP's runs decide which states count.", "VASP finds no acceptor level, and the states that our DFT code repeated give none."], "run_times": {"this_calculation": ["Our DFT code, HSE06 single point, 3 runs (54 atoms, 1 k-point): from 29 s to 57 s (spin-polarised) on 16 vCPUs (AMD EPYC), summing to 2.0 min.", "pydefect, finite-size charge corrections: 2 s on 4 vCPUs (Intel Xeon).", "Our DFT code, r²SCAN single point with band energies (2 atoms, 7×7×7 k-mesh, bands at 26 k-points): 3 s on 4 vCPUs (Intel Xeon).", "Together these used 32 vCPU-minutes."]}}], "notes_on_the_results": {"notes": ["VASP then ran HSE06 on two of the defect's structures and on the perfect cell, with the atoms held. Those are the states that were stable in r²SCAN or might become so, and the hybrid hasn't tested any other charge. The valence-band top is the perfect cell's highest level, moved by r²SCAN's step from its k-point to the true top, and the gap of 4.5 eV is HSE06's by our DFT code.", "A carrier is widely spread in the hybrid. In so small a cell its exchange with itself and the size correction then make its level too deep, so that isn't settled.", "As the Fermi level rises through the gap, the defect's charge goes from +1 to 0. (+1/0) isn't settled, and came out 4.17 eV above the valence-band top and 0.33 eV below the conduction-band bottom. No negative state was found to be stable in the gap.", "Counting from the valence-band top, the study from r²SCAN's energies, in the same gap, has (+1/0) at 4.28 eV.", "At a charge of +1, it has 6 H at 2.53 Å, where K had 6 H at 2.83 Å. At a charge of 0, with one unpaired electron and 33% of the atoms' spin on one Sr and four K, it has 6 H at 2.55 Å, where K had 6 H at 2.83 Å.", "At a charge of 0 a carrier has a wide orbital, which in so small a cell gains up to 0.11 eV too much by exchange with itself, so it may be bound that much less.", "At a charge of −1 the extra electrons spread widely from each of the search's usual starting structures that settled in PBEsol, whose conduction band lies too low. So three distorted starting structures were relaxed again at a k-point where that band lies 0.73 eV higher. None gave a settled structure with those electrons localised in the gap. A DX centre isn't ruled out.", "HSE06 often makes so wide a gap too narrow, by a few tenths of an eV or, in the widest, by over 2 eV, so levels may lie further from one edge or both than is given, and one just inside the true gap may be missed.", "The remaining notes are on the crystal's structure and ground state.", "Learned potentials relaxed some other structures of this formula and put them higher, and DFT didn't calculate them, so one may still be lower."]}, "run_times": {"this_property": ["Our DFT code, r²SCAN single point, 2 runs (2 atoms): 2 s (9×9×9 k-mesh) and 4 s (6×6×6 k-mesh) on 4 vCPUs.", "Our DFT code, HSE06 single point with band energies (2 atoms, 5×5×5 k-mesh, bands at 1 k-point): 2 s on 16 vCPUs (Intel Xeon).", "Our DFT code, r²SCAN single point with band energies (2 atoms, 7×7×7 k-mesh, bands at 4 k-points): 6 s on 4 vCPUs (Intel Xeon).", "Our DFT code, r²SCAN DFPT Γ-point phonons, permittivity and Born charges with their ground state (2 atoms, 6×6×6 k-mesh, further k-points of its own for the field's response): 10 s on 4 vCPUs (Intel Xeon).", "pydefect, finite-size charge corrections, 9 runs: 2 to 3 s each on 4 vCPUs, summing to 22 s.", "Its runs, timed or not, include those on the perfect crystal, and the semilocal search for the defect's structures."]}}